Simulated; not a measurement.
{"formula": "Hf6AuAs2", "space_group": "P-62m", "property": "electric field gradients and quadrupole couplings", "method": {"name": "r²SCAN", "program": "dft", "known_error": "These runs use's own PAW data, which differ from the ground state's."}, "notes": ["The gradients are for atoms at rest. Vzz is the tensor's principal value of largest size. A coupling is the size of eQVzz/h, for the isotope's tabulated quadrupole moment Q (Stone, IAEA, INDC(NDS)-0833, 2021). A site's number counts its element's sites in the structure's order.", "Spin–orbit coupling is left out, which can move the gradients at and beside Hf and Au. In our tests it moved some heavy elements' by next to nothing, and Bi's in Bi₂Se₃ by over half."], "caution": "Some of these results are doubtful; see the notes after them.", "structure": {"cell": {"a": 7.456, "c": 3.682}, "sites": [["Hf", "3f", 0.4108, 0, 0], ["Hf", "3g", 0.7374, 0, 0.5], ["Au", "1a", 0, 0, 0], ["As", "2d", "1/3", "2/3", 0.5]], "relaxed_in": "r²SCAN", "starting_structure": "a calculated one from the Alexandria database"}, "values": {"sites": {"Hf1": {"Vzz_1e21_V_per_m2": -20.7, "asymmetry": 0.53, "isotope": "177Hf", "quadrupole_coupling_size_MHz": 1691, "highest_NQR_line_MHz": 352}, "Hf2": {"Vzz_1e21_V_per_m2": 11.9, "asymmetry": 0.64, "isotope": "177Hf", "quadrupole_coupling_size_MHz": 973, "highest_NQR_line_MHz": 199}, "Au": {"Vzz_1e21_V_per_m2": 10.2, "asymmetry": 0.0, "Vzz_axis": "along c", "isotope": "197Au", "quadrupole_coupling_size_MHz": 134, "highest_NQR_line_MHz": 67.2}, "As": {"Vzz_1e21_V_per_m2": 0.18, "asymmetry": 0.0, "isotope": "75As", "quadrupole_coupling_size_MHz": 1.37, "highest_NQR_line_MHz": 0.685}}}, "ground_state": {"method": "r²SCAN", "program": "dft", "energy_above_hull_meV_per_atom": 80, "magnetic_order": "none"}, "notes_on_the_results": {"notes": ["By Löwdin's projections in the DFT code, Au's d orbitals hold 9.31 electrons, and dxy + dx²−y² − (dxz + dyz)/2 − dz² is +0.03, with z along the axis of Vzz. These counts move charge from anions to cations, so they compare only between sites with like neighbours, and to about 0.03 electron. A positive imbalance makes Vzz more positive, but uneven p orbitals, which aren't counted, often outweigh it.", "The gradient at Au is less sure than the known error says. Those of linear gold(I) were 11 to 38% too small, and those of square-planar gold(III) up to 1.9 mm/s off, most of all where the measured one is near zero.", "At Hf1, Hf2 and As, a coarser mesh of k-points may change the gradient by up to a quarter, or by 0.04 × 10²¹ V/m² where it is small."]}, "run_times": {"this_property": ["r²SCAN single point with electric field gradients (9 atoms, 2,662 k-points): 5.0 min on 4 vCPUs (Intel Xeon).", "r²SCAN single point with electric field gradients on a coarser k-mesh as a check (9 atoms, 1,377 k-points): 1.7 min on 4 vCPUs (Intel Xeon).", "r²SCAN single point (9 atoms, 686 k-points): 95 s on 4 vCPUs (Intel Xeon).", "Together these used 33 vCPU-minutes."]}}